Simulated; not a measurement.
{"formula": "Ga4TiO8", "space_group": "C2/m", "property": "relaxed structure and formation energy", "method": {"name": "r²SCAN", "program": "dft", "known_error": "On oxides and halides in our tests, it missed measured formation enthalpies by 0.07 eV per atom and volumes by 1% on average. Its competing phases and elements may have used any of our builds. Put on one zero, their energies agreed within 0.13 meV per atom in nine of ten, but about one magnetic run in fifty ended in another state."}, "notes": ["A learned potential took the relaxation's first steps, and DFT finished it. No distortion of lower symmetry was looked for, except any that an order of spins or orbitals brings, so the crystal may be unstable against one.", "The hull is built from a list of measured and predicted phases of these elements, in the same method. Most of those were relaxed by a learned potential and then loosely by DFT, which in a few left the potential's cell as it was.", "In our tests the cohesive energies of 22 transition metals missed by 0.4 eV per atom on average, and a compound carries its elements' errors in proportion.", "A label such as Ga1 counts that element's sites, in the structure's order.", "The formation energy is relative to α-Ga, ω-Ti (lower in r²SCAN than its usual form) and O₂ molecules.", "Our list of phases has no other structure of this formula, so none was compared.", "The relaxed crystal is itself among the listed phases, one from the Materials Project.", "The gap in r²SCAN is typically 20 to 30% too narrow, by our tests."], "structure": {"cell": {"a": 12.234, "b": 3.023, "c": 9.495, "beta": 124.29}, "sites": [["Ga", "4i", 0.2402, 0, 0.6362], ["Ga", "4i", 0.4642, 0, 0.2877], ["Ti", "2a", 0, 0, 0], ["O", "4i", 0.1076, 0, 0.6891], ["O", "4i", 0.1657, 0, 0.2202], ["O", "4i", 0.3547, 0, 0.5406], ["O", "4i", 0.4428, 0, 0.0794]], "relaxed_in": "r²SCAN", "before_relaxation": {"source": "a calculated one from the Materials Project", "space_group": "C2/m", "cell": {"a": 12.268, "b": 3.03, "c": 9.506, "beta": 124.25}, "sites": [["Ga", "4i", 0.2403, 0, 0.6366], ["Ga", "4i", 0.4649, 0, 0.2885], ["Ti", "2a", 0, 0, 0], ["O", "4i", 0.1071, 0, 0.6882], ["O", "4i", 0.1658, 0, 0.2196], ["O", "4i", 0.3541, 0, 0.5402], ["O", "4i", 0.4432, 0, 0.0798]]}}, "values": {"formation_energy_eV_per_atom": -2.368, "energy_above_hull_meV_per_atom": 5, "cohesive_energy_eV_per_atom": 5.35, "band_gap_eV": 2.99, "gap_is_direct": false, "least_direct_gap_eV": 3.01, "density_g_per_cm3": 5.21, "volume_Å3_per_atom": 11.16, "magnetic_order": "none", "dimensions_of_bonding": 3, "is_polar": false, "nearest_neighbours_Å": {"Ga–O": 1.82, "Ti–O": 1.92}, "neighbours": {"Ga1": "6 O at 1.92 to 2.06 Å [GaO₆ octahedron, angles 81 to 104°]", "Ga2": "4 O (2 at 1.82, 1 at 1.84 and 1 at 1.87 Å) [GaO₄ tetrahedron]", "Ti": "6 O (2 at 1.92 and 4 at 1.98 Å) [TiO₆ octahedron, angles 81 to 99°]", "O1": "3 Ga (2 at 1.82 and 1 at 1.95 Å)", "O2": "2 Ga at 1.92 Å and 1 Ti at 1.92 Å", "O3": "4 Ga (1 at 1.87, 1 at 2.05 and 2 at 2.06 Å)", "O4": "1 Ga at 1.84 Å and 2 Ti at 1.98 Å"}, "shortest_distances_of_other_pairs_Å": {"Ga–Ga": 3.02, "Ti–Ti": 3.02, "Ga–Ti": 3.36}, "lowest_mixture_of_other_formulas": [{"formula": "Ga2O3", "space_group": "C2/m", "share_of_atoms": 0.769, "formation_energy_eV_per_atom": -2.087, "structure_is_from": "the Materials Project"}, {"formula": "TiO2", "space_group": "I4_1/amd", "share_of_atoms": 0.231, "formation_energy_eV_per_atom": -3.326, "structure_is_from": "the Materials Project"}], "energy_above_that_mixture_meV_per_atom": 5}, "notes_on_the_results": {"notes": ["Through its 6 O, Ga1 shares edges with 4 Ga, and corners with 5 Ga (Ga–O–Ga 113 to 124°) and 2 Ti. Through its 4 O, Ga2 shares corners with 7 Ga (Ga–O–Ga 112 to 124°) and 2 Ti. Through its 6 O, Ti shares edges with 2 Ti, and corners with 8 Ga.", "The TiO₂ in the mixture lies 14 meV per atom below its usual form, which is in space group P4_2/mnm (COD 9001681).", "No moments survive from a start with parallel spins.", "The band gap is indirect, from a point near k = (0.31, 0, −0.11) to Γ. At their nearest, the two edges' k-points lie 0.16 Å⁻¹ apart. The least direct gap lies at Γ. Here k is in the reciprocal axes of the conventional cell."]}, "run_times": {"relaxation_and_ground_state": ["r²SCAN single point, 2 runs (13 atoms): 8 s (81 k-points, spin-polarised) and 10 s (240 k-points) on 4 vCPUs (Intel Xeon 6975P-C).", "r²SCAN relaxation (13 atoms, 81 k-points, 5 steps): 7 s on 4 vCPUs (AMD EPYC 9R45).", "r²SCAN single point with band energies, 2 runs (13 atoms, 81 k-points): 8 s (bands at 15 k-points) and 12 s (bands at 131 k-points) on 4 vCPUs (Intel Xeon).", "Together these used 3.0 vCPU-minutes."]}}